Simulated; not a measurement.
{"formula": "CsRb2BiBr6", "space_group": "P2_1/c", "property": "Bader charges", "method": {"name": "r²SCAN+rVV10, with Bader's analysis of the density", "program": "our DFT code", "known_error": "In our tests on over 100 crystals, our DFT code's and VASP's mean charges of an element differed by 0.01 e in the median, and by about 0.3 e at most, in perchlorates, where our DFT code's match a calculation with all the electrons."}, "notes": ["A Bader charge is not an oxidation state: in a salt it's usually smaller, and in an alloy it also counts how the atoms share the space.", "Our own script averages the atoms' charges, and gives any maximum of the density on a bond between two like atoms of a non-metal or metalloid to those atoms.", "The values leave out spin–orbit coupling.", "The remaining notes are on the crystal's structure and ground state.", "Without spin–orbit coupling, the gap in r²SCAN+rVV10 of a compound of Pb, Bi or Po can be far wider than the real one, as it is in PbTe and Bi₂Te₃.", "With spin–orbit coupling a gap in r²SCAN+rVV10 is usually too narrow, so it needn't be nearer the real one than the gap without."], "values": {"mean_charges_e": {"Cs": 0.84, "Rb": 0.86, "Bi": 1.55, "Br": -0.68}, "mean_basin_volumes_Å3": {"Cs": 39.6, "Rb": 29.6, "Bi": 21.9, "Br": 44.1}}, "structure": {"cell": {"a": 7.993, "b": 8.932, "c": 13.145, "beta": 121.71}, "sites": [["Cs", "2a", 0, 0, 0], ["Rb", "4e", 0.2, 0.088, 0.7387], ["Bi", "2d", 0.5, 0, 0.5], ["Br", "4e", 0.1551, 0.1619, 0.4482], ["Br", "4e", 0.2637, 0.7333, 0.4051], ["Br", "4e", 0.4345, 0.0836, 0.2718]], "relaxed_in": "r²SCAN+rVV10", "starting_structure": "a calculated one from the Alexandria database"}, "ground_state": {"method": "r²SCAN+rVV10", "program": "our DFT code", "energy_above_hull_meV_per_atom": 38, "magnetic_order": "none"}, "notes_on_the_results": {"notes": ["The basins leave out 3% of the cell, where the density is under 0.001 electrons per bohr³."]}, "run_times": {"this_property": ["Our DFT code, r²SCAN+rVV10 single point with Bader charges (20 atoms, 60 k-points): 22 s on 16 vCPUs (Intel Xeon)."]}}